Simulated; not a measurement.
{"formula": "Tb", "space_group": "P6_3/mmc", "property": "the elastic constants, and the bulk, shear and Young's moduli, in HSE06", "method": {"name": "small strains in HSE06, starting from the crystal as relaxed in HSE06", "program": "dft", "run_in": "HSE06", "as_run": ["There are no reliable elastic constants in HSE06. The change in r²SCAN's energies between the two k-meshes doesn't fit a stress that is linear in the strain, so it can't correct for the coarse k-mesh."], "in_general": "The crystal is relaxed in HSE06, with D3 dispersion if its ground state is in HSE06+D3 or has layers, chains or molecules, and strained slightly along each independent direction, in its magnetic order. Each cell's atoms are relaxed on a coarse k-mesh, and r²SCAN's change of stress on a fine one corrects for that, except in magnetic, correlated or nearly gapless insulators. The moduli are Hill's means at 0 K. The DFT code relaxes the crystal and each strained cell's atoms, and gives the stresses. Our own scripts combine them and fit the constants.", "caveats": ["Our PAW files hold the 4f electrons of Tb in the core, as those of a trivalent ion, so its 4f moments and levels are left out unless a method treats that shell by name."]}, "caution": "Some of these results are doubtful; see the notes after them.", "values": {"bulk_modulus_in_HSE06_in_GPa": null, "shear_modulus_in_HSE06_in_GPa": null, "Young's_modulus_in_HSE06_in_GPa": null}, "structure": {"cell": {"a": 3.652, "c": 5.833}, "sites": [["Tb", "2c", "1/3", "2/3", 0.25]], "relaxed_in": "HSE06", "starting_structure": "a measured one from the Crystallography Open Database"}, "notes_on_the_results": {"notes": ["There are no reliable elastic constants in HSE06. The change in r²SCAN's energies between the two k-meshes doesn't fit a stress that is linear in the strain, so it can't correct for the coarse k-mesh.", "A linear fit to the stresses all the same gives, in GPa, C₁₁ = 84.6, C₁₂ = 27.4, C₁₃ = 14.0, C₃₃ = 89.9, C₄₄ = 29.3 (atoms relaxed under strains of about 2%, x along a and y in the plane of a and b). Hill's mean of those gives a bulk modulus of 41.1 GPa and a shear modulus of 30.8 GPa. These numbers may be far off, and don't count as results."]}, "run_times": {"this_calculation": ["r²SCAN relaxation in a fixed cell for the elastic constants, 5 runs (2 atoms, 6,776 k-points, spin-polarised): from 17 s (1 step) to 3.4 min (3 steps) on 16 vCPUs, summing to 5.8 min.", "HSE06 relaxation in a fixed cell for the elastic constants, 5 runs (2 atoms, 847 k-points, spin-polarised): from 5.6 min to 20 min (both of those: 1 step) on 16 vCPUs, summing to 46 min.", "r²SCAN single point for the elastic constants, 21 runs (2 atoms, spin-polarised): from 7 s (847 k-points) to 37 s (6,776 k-points) on 4 vCPUs (AMD EPYC), summing to 7.2 min.", "r²SCAN single point for the elastic constants, 2 runs (2 atoms, 6,776 k-points, spin-polarised): 43 to 92 s each on 16 vCPUs.", "HSE06 single point for the elastic constants, 4 runs (2 atoms, 1,176 k-points, spin-polarised): 5.3 to 12 min each on 16 vCPUs (AMD EPYC), summing to 39 min.", "Together these used 25 vCPU-hours."]}}